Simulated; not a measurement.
{"formula": "Tm4O4(BO3)Cl", "space_group": "P2_1/c", "property": "point defect", "of": {"defect": "B vacancy"}, "method": {"name": "DD-RSH-CAM supercell at one k-point, with the atoms held where r²SCAN left them after a search in PBEsol, and corrected for its size", "program": "VASP 6.6.1, with our DFT code for the band gap and the permittivities, and pydefect 0.10.1 for the correction"}, "notes": ["Charges from +3 to −3 were calculated, in a supercell of 104 atoms whose images lie 11.5 Å apart. There, at one mean-value k-point, away from Γ, VASP relaxed 43 defect structures with PBEsol, and then, with r²SCAN, the best at each charge that the defect held. A relaxation stops, often at its first step in the second functional, once it is predicted to gain under 4 meV more in the first or 8 meV in the second, and that gain is counted. One that runs out of steps may have up to 50 meV left. The size correction (after Kumagai and Oba) uses a static permittivity of 9.2 to 12.7 by axis.", "VASP then ran DD-RSH-CAM on seven of the defect's structures and on the perfect cell, with the atoms held. Those are the states that were stable in r²SCAN or might become so, and the hybrid hasn't tested any other charge. The valence-band top is the perfect cell's highest level, moved by r²SCAN's step from its k-point to the true top, and the gap of 8.1 eV is DD-RSH-CAM's by our DFT code. The 4f electrons of Tm are held in the core, so any band edge, level or trapping that they would bring is left out. DD-RSH-CAM's share of exact exchange falls from 100% at short range to 28% at long range, which is the inverse of the crystal's electronic permittivity, and is half way between at 0.3 Å.", "The remaining notes are on the crystal's structure and ground state.", "Tm is calculated as trivalent, with its 4f electrons held in the core, so their moment and levels are left out. Its PAW file is pslibrary's, regenerated with an added f projector that was set by agreement with VASP.", "Tm's empty 4f level may really lie below the conduction band, and narrow the gap.", "The gap in r²SCAN is usually too narrow, unless a real 4f level lies inside it."], "caution": "Some of these results are doubtful; see the notes after them.", "values": {"stable_charges": null, "transition_levels": null}, "structure": {"cell": {"a": 8.403, "b": 7.875, "c": 11.953, "beta": 118.92}, "sites": [["Tm", "4e", 0.0677, 0.1403, 0.4184], ["Tm", "4e", 0.0722, 0.6169, 0.4067], ["Tm", "4e", 0.295, 0.1239, 0.7768], ["Tm", "4e", 0.3178, 0.6147, 0.7778], ["B", "4e", 0.3701, 0.1317, 0.0859], ["O", "4e", 0.04, 0.1226, 0.5971], ["O", "4e", 0.0765, 0.6205, 0.5928], ["O", "4e", 0.1809, 0.1176, 0.2825], ["O", "4e", 0.1874, 0.6374, 0.2716], ["O", "4e", 0.2705, 0.1091, 0.9559], ["O", "4e", 0.3869, 0.2072, 0.6334], ["O", "4e", 0.4415, 0.5022, 0.6674], ["Cl", "4e", 0.3802, 0.6552, 0.0293]], "relaxed_in": "r²SCAN", "starting_structure": "a calculated one from the Materials Project"}, "ground_state": {"method": "r²SCAN", "program": "our DFT code", "energy_above_hull_meV_per_atom": 2, "magnetic_order_without_4f_moments": "none"}, "notes_on_the_results": {"notes": ["Its levels in DD-RSH-CAM aren't settled, since not every run finished soundly.", "Counting from the valence-band top, the study from r²SCAN's energies, in HSE06's gap of 6.5 eV, has (+2/+1) at 0.53 eV; (+1/0) at 1.43 eV; (0/−1) at 2.02 eV; (−1/−3) at 2.95 eV. That puts (+2/+1) 6.00 eV, (+1/0) 5.10 eV, (0/−1) 4.51 eV and (−1/−3) 3.59 eV below HSE06's conduction-band bottom.", "These further numbers aren't settled. By DD-RSH-CAM's own states, at +2, +1, 0, −1, −2 and −3, (+2/+1) lies 1.38 eV above the valence-band top, (+1/0) lies 2.50 eV above the valence-band top, (0/−1) lies 3.26 eV above the valence-band top and (−1/−3) lies 3.86 eV below the conduction-band bottom."], "on_the_method": {"known_error": "This sort of defect wasn't checked systematically, but donors' levels deeper than 0.1 eV were 0.4 eV from measured ones on average, and anion vacancies' 0.2 eV."}}, "run_times": {"this_property": ["Our DFT code, r²SCAN DFPT permittivity and Born charges with their ground state (52 atoms, 18 k-points, 32-point k-mesh for the field's response in a reduced basis): 8.1 min on 16 vCPUs (Intel Xeon).", "Our DFT code, RPA@r²SCAN dielectric matrix at one q-point with its ground state (52 atoms, 1 k-point, 2,888 empty bands, 100 eV screening cutoff): 84 s on 16 vCPUs (AMD EPYC).", "Our DFT code, DD-RSH-CAM single point (52 atoms, 12 k-points): 6.3 min on 32 vCPUs (Intel Xeon).", "Our DFT code, DD-RSH-CAM's screened stand-in single point with band energies (52 atoms, 12 k-points, bands at 1 k-point): 5.9 min on 32 vCPUs (Intel Xeon).", "Our DFT code, r²SCAN single point (52 atoms, 18 k-points): 16 s on 16 vCPUs (AMD EPYC).", "Our DFT code, HSE06 single point with band energies (52 atoms, 12 k-points, bands at 1 k-point): 3.5 min on 32 vCPUs (AMD EPYC).", "Our DFT code, r²SCAN single point with band energies (52 atoms, 30 k-points, bands at 4 k-points): 17 s on 16 vCPUs (AMD EPYC).", "Our DFT code, r²SCAN DFPT Γ-point phonons, permittivity and Born charges with their ground state (52 atoms, 18 k-points, 32-point k-mesh for the field's response in a reduced basis): 62 min on 16 vCPUs (AMD EPYC).", "pydefect, finite-size charge corrections, 50 runs: 2 to 4 s each on 4 vCPUs, summing to 2.0 min.", "Its runs, timed or not, include those on the perfect crystal, and the semilocal search for the defect's structures."]}}